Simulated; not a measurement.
{"formula": "Fe6GeSi", "space_group": "P4/mmm", "property": "plasma frequency and Fermi velocity", "method": {"name": "r²SCAN", "program": "The DFT code and BoltzTraP2 26.3.1", "known_error": "In our tests on 28 metals, its plasma frequencies missed the measured ones by 13% in the median and were mostly too high, most of all in the magnets Fe and FeSn, at 1.7 and 2.6 times the measured."}, "notes": ["BoltzTraP2 interpolated the bands from 3420 irreducible k-points. The sums over the Fermi surface are at 300 K, without spin–orbit coupling. The plasma frequency is Drude's, unscreened. All electrons are taken to have one mean free path λ, which isn't calculated. Correlations that make electrons heavier are left out.", "These are the figures of the magnetic order that is given, and can change much with that order.", "The remaining notes are on the crystal's structure and ground state.", "r²SCAN puts the magnetic metals Cr, Fe and Co too low in energy beside many of their compounds, so one that has been made can seem unstable, most of all where that element is among its competing phases.", "r²SCAN can give a metal moments that are too large, or that the real one lacks, and can choose the wrong order."], "structure": {"cell": {"a": 3.635, "c": 7.249}, "sites": [["Fe", "1a", 0, 0, 0], ["Fe", "1b", 0, 0, 0.5], ["Fe", "4i", 0, 0.5, 0.255], ["Ge", "1c", 0.5, 0.5, 0], ["Si", "1d", 0.5, 0.5, 0.5]], "relaxed_in": "r²SCAN", "starting_structure": "a guess, made by putting other elements into another crystal's structure, and relaxing or resizing it with learned potentials"}, "values": {"plasma_frequency_eV": 5.25, "rms_fermi_velocity_1e5_m_per_s": 5.7, "resistivity_times_mean_free_path_1e-16_ohm_m2": 11.1, "lowest_plasma_frequency_eV": 5.23, "highest_plasma_frequency_eV": 5.26, "resistivity_times_mean_free_path_along_best_axis_1e-16_ohm_m2": 11.0, "resistivity_times_mean_free_path_along_worst_axis_1e-16_ohm_m2": 11.3, "spin_polarisation_of_current_percent": 73}, "ground_state": {"method": "r²SCAN", "program": "dft", "energy_above_hull_meV_per_atom": 8, "magnetic_order": "ferromagnetic"}, "notes_on_the_results": {"notes": ["The plasma frequency is 5.26 eV in the ab plane and 5.23 along c, with a root mean square of 5.25.", "The resistivity times λ is 11.0 × 10⁻¹⁶ Ω m² in the ab plane and 11.3 along c, with a harmonic mean of 11.1.", "The mean plasma frequency is 4.88 eV for the majority spin and 1.94 eV for the minority spin, which add in squares. In these sums the two spins have 0.21 and 0.18 states per eV and atom, with root-mean-square velocities of 7.20 and 3.10 × 10⁵ m/s. With one relaxation time, the current's spin polarisation is 73%, in favour of the majority spin."]}, "run_times": {"this_property": ["r²SCAN single point with band energies, 17 runs (8 atoms, 968 k-points, spin-polarised): from 11 s (bands at 90 k-points) to 22 s (bands at 489 k-points) on 16 vCPUs (AMD EPYC), summing to 4.4 min.", "BoltzTraP2, band interpolation and Boltzmann transport, 4 runs (8 atoms, 11 bands): from 15 s (196 irreducible k-points) to 24 s (1,274 irreducible k-points) on 4 vCPUs (AMD EPYC), summing to 73 s.", "BoltzTraP2, band interpolation and Boltzmann transport (8 atoms, 11 bands, 3,420 irreducible k-points): 90 s on 32 vCPUs (AMD EPYC).", "Together these used 2.1 vCPU-hours."]}}